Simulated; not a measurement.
{"formula": "MgZr2TiN", "space_group": "P4/mmm", "property": "optical response and colour of a metal", "method": {"name": "r²SCAN", "program": "dft", "known_error": "In our tests on 21 metals, its reflectance near 633 nm missed the measured one by 4 percentage points in the median, but by 19 to 28 in copper, TiN and AuAl₂, and in an earlier test by 38 in VN."}, "notes": ["The spectrum is that of independent particles, without local fields or spin–orbit coupling. The free electrons' damping isn't calculated, but taken as 0.1 eV. The transitions between bands are smeared by 0.1 eV, and their lifetimes, which would smooth peaks and dips, are left out.", "A reflectance is a flat surface's at normal incidence, and the colour is that of its mirror reflection in daylight. They and ε are means over polarisations. The film is free-standing and has that mean ε, and the sunlight is AM1.5G. The sphere is far smaller than the wavelength, and a value for a range is a mean over photon energy. The dip is the lowest clear local minimum from 390 to 750 nm, and its place is only rough.", "These are the figures of the magnetic order that is given, and can change much with that order. The plasma energy and colour can be far off if the moments are false.", "The lowest plasmon is taken as the first energy at which ε₁ rises through zero with an ε₂ under 2, or under 5 if that zero is sharp. The strongest peak of energy loss can lie far higher. Over 8 eV ε₁ often grazes zero, so the plasmon can be many eV wide, and another zero could have counted. Its energy hasn't been tested against measurement.", "The remaining notes are on the crystal's structure and ground state.", "r²SCAN can give a metal moments that are too large, or that the real one lacks, and can choose the wrong order."], "structure": {"cell": {"a": 4.581, "c": 4.097}, "sites": [["Mg", "1a", 0, 0, 0], ["Zr", "2e", 0, 0.5, 0.5], ["Ti", "1c", 0.5, 0.5, 0], ["N", "1d", 0.5, 0.5, 0.5]], "relaxed_in": "r²SCAN", "starting_structure": "a calculated one from the Alexandria database"}, "values": {"unscreened_plasma_energy_of_free_electrons_eV": 2.83, "polarisation_of_plasmon_and_onset": "none, as they are those of the mean ε", "lowest_plasmon_eV": 15.48, "interband_onset_eV": null, "reflectance_percent": {"450 nm": 50, "550 nm": 49, "633 nm": 49, "650 nm": 50}, "permittivity_at_633_nm": {"ε1": 3.2, "ε2": 18}, "dip_in_reflectance": {"wavelength_nm": 570, "reflectance_percent": 48}, "interband_ε2": {"0.5 eV": 39, "0.75 eV": 45, "1 eV": 30, "1.25 eV": 25, "1.5 eV": 22, "2 eV": 18, "3 eV": 15, "5 eV": 5.9}, "colour_CIELAB": {"L*": 76, "a*": -1, "b*": -1, "C*": 1}, "sunlight_absorbed_by_an_opaque_piece_percent": 46, "daylight_through_a_10_nm_film_percent": 25, "width_of_hyperbolic_range_eV": 0.0, "absorption_of_a_small_sphere_in_water_um2_per_um3": {"400 to 700 nm": 14, "700 to 1350 nm": 5.5}, "mean_interband_ε2_from_800_to_2500_nm": 32}, "ground_state": {"method": "r²SCAN", "program": "dft", "energy_above_hull_meV_per_atom": 55, "magnetic_order": "antiferromagnetic"}, "notes_on_the_results": {"notes": ["The mean ε₁ first rises through zero at 0.38 eV, but with an ε₂ of 49 that is too damped to count as a plasmon. The lowest zero that is sharp, or has little loss, is the plasmon at 15.48 eV.", "Up to 8 eV, the mean ε₂ of the transitions between bands has local peaks of 45 at 0.7 eV and 7.6 at 5.6 eV. It is already over 1 at 0.3 eV, the lowest energy that is looked at, so no onset is given. A clear window, in which it stays under 1 just above the plasmon, is looked for only where the plasmon lies under 5 eV.", "The absorption of a small sphere of it in water has no strong, clear peak between 0.5 and 5 eV, but rises to 63 μm² per μm³ by 5 eV. The sphere's plasmon needs ε₁ near −3.5 and a small ε₂.", "From 2.38 eV to 2.89 eV, ε₁ is negative for one polarisation and positive for another, and that is the widest of several such stretches. But to count as hyperbolic it has to be larger in size than ε₂ in both, and no such range is 0.05 eV wide. Within that stretch it comes nearest at 2.47 eV, where ε is 2.6 + 17i across c and −2.8 + 20i along c."]}, "run_times": {"this_property": ["r²SCAN single point with independent-particle optics (10 atoms, 512 k-points, 134 bands, k·p interpolation between the k-points, spin-polarised): 1.9 min on 4 vCPUs (AMD EPYC)."]}}